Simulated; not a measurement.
{"formula": "K3NiF6", "space_group": "I4/m", "property": "refractive index and optical absorption", "method": {"name": "r²SCAN+U by independent particles, moved to HSE06's gap, without excitons, local fields, phonons or spin–orbit coupling", "program": "dft", "known_error": "We have no test on magnets, and in our tests on 54 other crystals with direct gaps over 1.2 eV, it missed the refractive index measured below the gap by 3% on average."}, "notes": ["The onsets share the error of HSE06's gap. In our tests on 44 magnetic insulators of 3d metals, HSE06 missed the measured gap, mostly an edge of absorption, by 0.7 eV on average, and was usually too wide.", "The remaining notes are on the crystal's structure and ground state.", "In our tests on five chlorides and bromides, the gap in r²SCAN with a U was up to 1.5 eV too narrow. We have tested no fluoride, whose gap may be several eV too narrow.", "r²SCAN+U can choose the wrong magnetic order, or give one to a crystal that really has none."], "caution": "Some of these results are doubtful; see the notes after them.", "structure": {"cell": {"a": 5.874, "c": 9.064}, "sites": [["K", "2a", 0, 0, 0], ["K", "4d", 0, 0.5, 0.25], ["Ni", "2b", 0, 0, 0.5], ["F", "4e", 0, 0, 0.2778], ["F", "8h", 0.2201, 0.3695, 0]], "relaxed_in": "r²SCAN+U (U = 2.4 eV on Ni)", "starting_structure": "a calculated one from the Open Quantum Materials Database"}, "values": {"refractive_index_at_long_wavelengths": 1.48, "electronic_permittivity": 2.18, "refractive_index_at_589_nm": 1.49, "refractive_index_at_589_nm_by_polarisation": {"across c": 1.52, "along c": 1.44}, "birefringence_at_long_wavelengths": 0.07, "birefringence_at_589_nm": 0.079, "abbe_number": 41, "onset_of_direct_absorption_at_1_per_μm_eV": 4.48, "onset_above_band_gap_eV": 1.18, "onset_of_direct_absorption_at_10_per_μm_eV": 5.42, "direct_absorption_at_589_nm_per_μm": 0, "efficiency_of_an_ideal_solar_cell_0.5_μm_thick_by_direct_absorption_percent": 0.4}, "ground_state": {"method": "r²SCAN+U", "program": "dft", "energy_above_hull_meV_per_atom": 3, "magnetic_order": "antiferromagnetic"}, "notes_on_the_results": {"notes": ["Every transition is moved up by 1.91 eV, which makes the least direct gap 3.35 eV, as in HSE06. The band gap in HSE06 is 3.30 eV, and without phonons nothing is absorbed between the two.", "The transition across r²SCAN+U's least direct gap is forbidden or nearly so: its Kane energy 2|p|²/m is under 0.01 eV. No transition at that point up to 3.0 eV higher has a mean Kane energy of 1 eV.", "Direct absorption that is under 1 per μm, but can still matter in a thick piece, begins at the least direct gap of 3.35 eV.", "Some polarisation reaches 1 per μm at 4.48 eV, and at 6.74 eV all of them do, a spread of 2.26 eV. By axis, it is first reached at 4.48 eV across c and 6.72 eV along c. In between, the strongest absorption falls back to 0.06 per μm, at 5.18 eV.", "Up to 10 eV, the mean ε₂, smoothed by 0.1 eV, has 5 peaks, of which the lowest in energy and the most prominent are 0.27 at 4.9 eV, 0.88 at 5.5 eV, 4.1 at 6.9 eV and 2.3 at 8.5 eV.", "The shift exceeds the gap that it corrects, so the strength of the absorption near the edge is uncertain. Where that absorption is strong, the index is uncertain too, even at long wavelengths. In a magnet one shift for all transitions is crude, and those within an ion's own shell, which colour many such crystals, are missing."]}, "run_times": {"this_property": ["HSE06 single point with band energies (20 atoms, 30 k-points, bands at 5 k-points, spin-polarised): 76 s on 16 vCPUs (Intel Xeon).", "r²SCAN+U single point with independent-particle optics (20 atoms, 128 k-points, 64-point k-mesh for the optics, 162 bands, k·p interpolation between the k-points, spin-polarised): 91 s on 16 vCPUs (Intel Xeon).", "r²SCAN+U single point with independent-particle optics (20 atoms, 128 k-points, 1 k-point for the optics, 37 empty bands, spin-polarised): 74 s on 16 vCPUs (Intel Xeon).", "Together these used 64 vCPU-minutes."]}}